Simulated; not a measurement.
{"formula": "BaYS2", "space_group": "R3m", "property": "orbital make-up of the electronic states", "method": {"name": "r²SCAN+rVV10, with Löwdin's projections of the states", "program": "our DFT code", "known_error": "In our tests on 61 crystals, our DFT code and VASP agreed within 0.05 eV on a centre and 1 point on a share nine times in ten, but another choice of orbitals often changes a share by 10 to 60% of itself, and typically moves a centre by 0.1 eV, or by 0.3 for an early metal's d and 0.7 for a metal's p."}, "notes": ["Our DFT code projects the states on free atoms' orbitals, made orthogonal by Löwdin's method, and our own script averages over energy, so counts and shares are approximate.", "A shell's centre is the mean energy of the middle 80% of its filled states, over all its element's atoms, and its marks are the means around their 10% and 90% points. Its count includes its share of the bonds, so a formally empty shell has one too.", "Energies are from the Fermi level, and states are counted down to −17 eV. A shell may have gaps between its marks, so its centre is a mean and needn't be a level. Weight in a distant band can pull a mark far out, and the centre too.", "Densities of states are of both spins, and are converged to about 5%, except beside narrow peaks and in dips. Those at the Fermi level are averaged over about 0.1 eV, so beside a steep edge they take in its tail.", "The rest of the states lies in shells that aren't named, such as most elements' outer s, or in no orbital, as between the atoms. Most metals' empty p shells aren't projected on, so their neighbours' counts and shares take in part of that weight.", "The empty d shell of Ba is projected on for the shares, and not for the counts.", "The d shells of Ba and Y are wide enough to take in part of the neighbours' states, so their weight in the filled states and at the Fermi level can be too high.", "These states are calculated without spin–orbit coupling, which would split Ba 5p."], "caution": "The crystal's structure or ground state is in some doubt; see the notes after the results.", "values": {"filled_shells": {"Ba 5p": {"electrons_per_atom": 6.0, "centre_eV": -14.46, "lower_mark_eV": -15.5, "upper_mark_eV": -13.4}, "Y 4d": {"electrons_per_atom": 2.0, "centre_eV": null, "lower_mark_eV": null, "upper_mark_eV": -0.2}, "S 3p": {"electrons_per_atom": 5.0, "centre_eV": -4.55, "lower_mark_eV": -5.6, "upper_mark_eV": -3.7}}, "states_at_the_fermi_level_per_eV_per_atom": 0.54, "mean_states_per_eV_per_atom_in_ranges_from_the_fermi_level": {"−1.5 to 0 eV": 0.17, "−0.3 to 0 eV": 0.46, "0 to 0.3 eV": 0.56, "0 to 1.5 eV": 0.58}, "shares_at_the_fermi_level_percent": {"Ba 5d": 46, "Y 4d": 38, "S 3p": 5, "the rest": 10}, "states_at_the_fermi_level_per_eV_per_atom_of_its_element": {"Ba 5d": 1.0, "Y 4d": 0.83, "S 3p": 0.056}}, "structure": {"cell": {"a": 4.016, "c": 22.144}, "sites": [["Ba", "3a", 0, 0, 0], ["Y", "3a", 0, 0, 0.173], ["S", "3a", 0, 0, 0.574], ["S", "3a", 0, 0, 0.7678]], "relaxed_in": "r²SCAN+rVV10", "starting_structure": "a calculated one from the Alexandria database"}, "ground_state": {"method": "r²SCAN+rVV10", "program": "our DFT code", "energy_above_hull_meV_per_atom": 86, "magnetic_order": "none"}, "notes_on_the_results": {"notes": ["Part of Y 4d lies far down, among the s bands, which pull its lower mark down to −12.6 eV, and can pull its centre too, which comes out at −4.53 eV, so neither is given as a value.", "Within 1.5 eV of the Fermi level the density of states, per eV and atom and averaged over about 0.1 eV, is highest (1.07) at +1.45 eV. Unaveraged, it is under 0.002, as in a gap or a very light band, from about −3.23 to −1.03 eV.", "The remaining notes are on the crystal's structure and ground state.", "Another structure of this formula, one from Alexandria in space group R-3m, lies 78 meV per atom below the crystal."]}, "run_times": {"this_property": ["Our DFT code, r²SCAN+rVV10 single point with density of states, 2 runs (4 atoms, 10×10×10 k-mesh, 19×19×19 k-mesh for the density of states): 34 to 36 s each on 16 vCPUs (Intel Xeon).", "Of these, the runs added for the analysis of the shells (methods run: r²SCAN+rVV10) used 9.1 vCPU-minutes.", "Of these, the runs added for the analysis of the Fermi level (methods run: r²SCAN+rVV10) used 9.6 vCPU-minutes.", "A calculation may also rest on runs that weren't added for it."]}}